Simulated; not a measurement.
{"formula": "Sr3Ga2O6", "space_group": "I4/mmm", "property": "quasiparticle band gap", "method": {"name": "G₀W₀ from r²SCAN, without phonons or spin–orbit coupling, but for the values that name the coupling", "program": "dft", "known_error": "In our tests on 25 oxides such as SnO₂, CaO and LaAlO₃, G₀W₀ from r²SCAN missed 12 measured band gaps by 0.4 eV on average, either way, and lay 0.3 above 13 edges of absorption."}, "notes": ["For the gap with spin–orbit coupling, each band edge is moved as the coupling moves it in r²SCAN.", "Excitons absorb light below this gap: by some tens of meV in a covalent semiconductor, by up to several tenths of an eV in an oxide, and by 1 to 4 eV where molecular ions or separate groups, such as NO₂⁻ or VO₄³⁻, hold them.", "The DFT code gives the quasiparticle levels, and our own scripts extrapolate them in plane waves and k-points and interpolate them onto a denser mesh of k-points.", "Coordinates of k are in the reciprocal axes of the conventional cell."], "values": {"band_gap_eV": 3.41, "gap_type": "indirect", "valence_top_at": "zone-boundary point k = (0.5, 0.5, 0.5)", "conduction_bottom_at": "Γ", "least_direct_gap_eV": 4.14, "least_direct_gap_at": "Γ", "numerical_error_eV": 0.09, "quasiparticle_weight_at_valence_top": 0.77, "quasiparticle_weight_at_conduction_bottom": 0.83, "gap_between_the_same_states_in_r²SCAN_eV": 1.78, "gap_between_the_same_states_with_bare_exchange_eV": 10.9, "band_gap_with_spin_orbit_eV": 3.41, "least_direct_gap_with_spin_orbit_eV": 4.13}, "structure": {"cell": {"a": 3.851, "c": 20.169}, "sites": [["Sr", "2a", 0, 0, 0], ["Sr", "4e", 0, 0, 0.1816], ["Ga", "4e", 0, 0, 0.3962], ["O", "4e", 0, 0, 0.3037], ["O", "8g", 0, 0.5, 0.0845]], "relaxed_in": "r²SCAN", "starting_structure": "a calculated one from the Open Quantum Materials Database"}, "ground_state": {"method": "r²SCAN", "program": "dft", "energy_above_hull_meV_per_atom": 16, "band_gap_eV": 1.78, "magnetic_order": "none"}, "notes_on_the_results": {"notes": ["On 72 k-points, with the screening and the empty bands cut off at 100 eV, G₀W₀'s gap is an unconverged 2.90 eV. Extrapolating the mesh, from 36 and 72 points, changes that by −0.01 eV. Extrapolating the basis, by runs with harder PAW files and cutoffs of up to 260 eV on a coarser mesh, and by a remainder that is fitted to higher cutoffs in small cells, changes it by +0.52 eV. An edge lies between the mesh's points, where the correction is interpolated. The numerical error is about ±0.09 eV, mostly from the basis.", "Spin–orbit coupling changes r²SCAN's gap by under 0.02 eV."]}, "run_times": {"this_property": ["G₀W₀@r²SCAN quasiparticle energies with their ground state, 5 runs (11 atoms): from 15 s (16 k-points, 386 bands, 100 eV screening cutoff) to 52 s (16 k-points, 774 bands, 165 eV screening cutoff) on 4 vCPUs (AMD EPYC), summing to 2.5 min.", "G₀W₀@r²SCAN quasiparticle energies with their ground state (11 atoms, 16 k-points, 1,478 bands, 260 eV screening cutoff): 56 s on 16 vCPUs (AMD EPYC).", "r²SCAN single point with band energies (11 atoms, 72 k-points, bands at 12 k-points): 8 s on 4 vCPUs (AMD EPYC).", "r²SCAN+SOC single point with band energies (11 atoms, 72 k-points, with a search for the band edges over many further k-points): 13 s on 16 vCPUs (AMD EPYC).", "Together these used 29 vCPU-minutes."]}}